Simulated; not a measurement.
{"formula": "CaCo2(P2O7)2", "space_group": "P1", "property": "magnetic ordering temperature, exchange couplings and magnons", "method": {"name": "r²SCAN+U (U = 2.3 eV on Co) fit to collinear orders' energies, with a classical Monte Carlo", "program": "The DFT code and UppASD 6.0.2", "known_error": "On oxides and fluorides with a U it was mostly too low, and came within a quarter of the measured ordering temperature for 7 of 9 in our first test but only 1 of 11 in a second, where it gave 0.1 to 2 times the measured one, and it was far too high for a ferromagnetic iodide."}, "notes": ["The couplings are from the energies of collinear orders, with the relaxed crystal held. 27 runs were made, in cells of up to 42 atoms. The k-meshes have 18 to 48 points.", "The Curie–Weiss temperature is much rougher than an ordering temperature, and can have the wrong sign where couplings compete.", "A coupling's neighbours are the number of such pairs that an atom of its first site has, on average.", "With the same couplings, quantum spins S would have mean-field and Curie–Weiss temperatures (S + 1)/S times as large as these classical ones.", "With a U the couplings and magnons may still be too strong. Classical spins order too low, which can hide that in the temperature.", "An element's sites are numbered as they come in the structure.", "The remaining notes are on the crystal's structure and ground state.", "In our tests on oxides, the gap in r²SCAN with a U missed measured ones by 0.5 eV on average, and was about as often too wide as too narrow.", "r²SCAN+U can choose the wrong magnetic order, or give one to a crystal that really has none."], "caution": "Some of these results are doubtful; see the notes after them.", "values": {"neel_temperature_K": null, "mean_field_temperature_K": 72, "curie_weiss_temperature_K": -92, "model_keeps_the_order": true, "magnon_bandwidth_meV": 11, "fastest_magnon_speed_km_per_s": 6.4, "mean_spins_with_what_they_induce_μB": {"Co1": 4.0, "Co2": 4.0}, "chief_couplings": [{"pair": "Co1–Co2", "distance_Å": 3.29, "neighbours": 1, "spins": "parallel", "J_meV": 0.07}, {"pair": "Co1–Co2", "distance_Å": 5.0, "neighbours": 1, "spins": "parallel", "J_meV": -2.95}, {"pair": "Co1–Co2", "distance_Å": 5.27, "neighbours": 1, "spins": "opposed", "J_meV": -1.51}, {"pair": "Co1–Co2", "distance_Å": 5.29, "neighbours": 1, "spins": "opposed", "J_meV": -3.87}, {"pair": "Co1–Co2", "distance_Å": 7.05, "neighbours": 1, "spins": "opposed", "J_meV": -0.07}, {"pair": "Co1–Co2", "distance_Å": 7.43, "neighbours": 1, "spins": "parallel", "J_meV": -0.07}, {"pair": "Co1–Co1", "distance_Å": 6.25, "neighbours": 2, "spins": "opposed", "J_meV": -5.67}, {"pair": "Co1–Co1", "distance_Å": 6.34, "neighbours": 2, "spins": "opposed", "J_meV": -1.16}, {"pair": "Co2–Co2", "distance_Å": 6.25, "neighbours": 2, "spins": "opposed", "J_meV": -6.99}, {"pair": "Co2–Co2", "distance_Å": 6.34, "neighbours": 2, "spins": "opposed", "J_meV": -1.66}]}, "structure": {"cell": {"a": 6.343, "b": 6.25, "c": 6.965, "alpha": 65.37, "beta": 86.14, "gamma": 81.7}, "sites": [["Ca", "1a", 0.0619, -0.0719, 0.0887], ["Co", "1a", 0.217, 0.2032, 0.3992], ["Co", "1a", 0.516, 0.3559, 0.9697], ["P", "1a", 0.0019, 0.486, 0.9307], ["P", "1a", 0.2705, 0.6196, 0.5316], ["P", "1a", 0.4827, 0.9333, 0.824], ["P", "1a", 0.7379, 0.0659, 0.4154], ["O", "1a", 0.0748, 0.5933, 0.6907], ["O", "1a", 0.1985, 0.3164, 0.058], ["O", "1a", 0.2155, 0.52, 0.3764], ["O", "1a", 0.2652, 0.8855, 0.3949], ["O", "1a", 0.2708, 0.0621, 0.7134], ["O", "1a", 0.4702, 0.4988, 0.6566], ["O", "1a", 0.4617, 0.6731, 0.9603], ["O", "1a", 0.5372, 0.2279, 0.297], ["O", "1a", 0.5398, 0.0475, 0.9656], ["O", "1a", 0.662, 0.943, 0.6563], ["O", "1a", 0.8134, 0.8773, 0.341], ["O", "1a", 0.8373, 0.3243, 0.9463], ["O", "1a", 0.9136, 0.2076, 0.4192], ["O", "1a", 0.9303, 0.6832, -0.0064]], "relaxed_in": "r²SCAN+U (U = 2.3 eV on Co)", "starting_structure": "a calculated one from the Materials Project"}, "ground_state": {"method": "r²SCAN+U", "program": "dft", "energy_above_hull_meV_per_atom": 49, "magnetic_order": "antiferromagnetic"}, "notes_on_the_results": {"notes": ["They are fitted to E = −Σ J e·e over pairs of unit vectors, so a positive J favours parallel spins. There are 16 couplings, out to 7.4 Å, which take in those of longer bonds. Of the couplings, 6 are too small to tell from none, and taken as none. The fit has no separate term for one bond within that reach. The fit misses the energies by 0.04 meV per spin, where those energies span 21 meV per spin.", "All of one atom's couplings add up to: Co1 +16.2, Co2 +19.8 meV. In such a sum each counts as positive where it favours this order. In the model, parallel spins lie 21 meV per spin above this order, with the structure held.", "In the model this order is stable against every small turn, so no spiral, canting or other order lies lower.", "In a classical Monte Carlo (UppASD) it orders at 41 K, against 72 K in mean field. In one direction the order has next to no stiffness, so the Monte Carlo's figure depends much on the shape of the sample that was simulated, and isn't given as a value.", "The magnons are from linear spin-wave theory without anisotropy. The long waves' speed in the slowest direction couldn't be settled.", "The remaining notes are on the crystal's structure and ground state.", "The crystal's relaxation moved far from the starting structure.", "In r²SCAN+U, a start with all its Co switched from high to low spin relaxes to about 268 meV per switched Co above the ground state. A start with 1 of a cell's 2 Co atoms switched from high to low spin relaxes to about 268 meV per switched Co above the ground state, with its net moment held. Any remaining spins were started parallel, so each figure includes whatever that costs against their best order. The balance between spin states depends strongly on the U, so the real crystal may be in another."]}, "run_times": {"this_property": ["r²SCAN+U single point, 27 runs (spin-polarised): from 21 s (21 atoms, 48 k-points) to 1.7 min (42 atoms, 24 k-points) on 16 vCPUs (AMD EPYC), summing to 16 min.", "UppASD, classical Heisenberg Monte Carlo temperature scan with the model's ground state and spin waves (4 spins and 20 couplings per cell, supercells of some thousands of spins): 19 s on 16 vCPUs (AMD EPYC).", "Together these used 4.4 vCPU-hours."]}}